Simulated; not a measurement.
{"formula": "Sr7Au3", "space_group": "P6_3mc", "property": "Mössbauer parameters", "of": {"nucleus": "197Au"}, "method": {"name": "r²SCAN", "program": "dft", "known_error": "Those of linear gold(I) were 11 to 38% too small, and those of square-planar gold(III) up to 1.9 mm/s off, most of all where the measured one is near zero."}, "notes": ["Spin–orbit coupling is left out, which can move the gradients at and beside Au. In our tests it moved some heavy elements' by next to nothing, and Bi's in Bi₂Se₃ by over half.", "Where the asymmetry is near 1, the signs and Vzz's axis say little.", "The line was fitted to shifts from −1.47 to +2.45 mm/s, so one outside that range may be further off."], "structure": {"cell": {"a": 11.091, "c": 7.234}, "sites": [["Sr", "2b", "1/3", "2/3", 0], ["Sr", "6c", 0.1248, 0.8752, 0.203], ["Sr", "6c", 0.4579, 0.5421, 0.5298], ["Au", "6c", 0.1883, 0.8117, 0.7929]], "relaxed_in": "r²SCAN", "starting_structure": "a measured one from the Crystallography Open Database"}, "values": {"sites": {"Au": {"isomer_shift_mm_per_s": null, "quadrupole_splitting_mm_per_s": 1.37, "Vzz_1e21_V_per_m2": 11.7, "asymmetry": 0.81, "Vzz_axis": "at 47° to its shortest bond (to Sr)"}}}, "ground_state": {"method": "r²SCAN", "program": "dft", "energy_above_hull_meV_per_atom": 0, "magnetic_order": "none"}, "notes_on_the_results": {"notes": ["The parameters are for atoms at rest. Velocities are for the γ ray of 77.3 keV. The splitting has the sign of eQVzz, for the ground level's tabulated quadrupole moment Q of +547 mb (Stone, IAEA, INDC(NDS)-0833, 2021).", "At Au the isomer shift comes out as +7.24 mm/s.", "By Löwdin's projections in the DFT code, Au's d orbitals hold 9.69 electrons, and dxy + dx²−y² − (dxz + dyz)/2 − dz² is +0.01, with z along the axis of Vzz. These counts move charge from anions to cations, so they compare only between sites with like neighbours, and to about 0.03 electron. A positive imbalance makes Vzz more positive, but uneven p orbitals, which aren't counted, often outweigh it.", "The isomer shift is against a source in Pt, from the density at the nucleus by a straight line that is fitted to the measured shifts of 12 sites. It misses those by nearly a fifth of their range, so the shift isn't given as a value."]}, "run_times": {"this_property": ["r²SCAN single point with electric field gradients (20 atoms, 324 k-points): 5.9 min on 4 vCPUs (Intel Xeon).", "r²SCAN single point with electric field gradients on a coarser k-mesh as a check (20 atoms, 175 k-points): 96 s on 4 vCPUs (Intel Xeon).", "r²SCAN single point (20 atoms, 175 k-points): 32 s on 16 vCPUs (AMD EPYC).", "Together these used 39 vCPU-minutes."]}}